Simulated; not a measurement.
{"title": "an adsorbed WO₂ taking F from the terrace, and leaving as WO₂F, on W(110) with 1 F on the cell's terrace", "sort": "a metal adatom's uptake of a ligand, and its desorption", "process": "chemical etching, by neutral molecules or atoms in a vacuum, with no ions, light or solvent", "equation": "*WO₂ + *F → WO₂F(g)", "notation": "A star marks an atom or group that is bound to the metal, and (g) one molecule in the gas. The adatom is written with every ligand that touches it, whether or not that also touches the terrace.", "surface": "W(110), with one W adatom as *WO₂, and 1 further F on the terrace in each cell (0.9 per nm²). A learned potential relaxed 240 arrangements, and DFT 3 of the lowest that have just those ligands on the adatom, a further F near it and a whole terrace. The lowest that kept those ligands and the terrace in DFT is used, and another form may be lower.", "series": [{"series": "A metal's adatom takes a ligand from the terrace and desorbs (the element that it takes: F; the atoms of that element that it already has: 0; its other ligands, which are O atoms: 2; the atoms of that element on the cell's terrace: 1)", "what_changes": "the metal and its face", "here": "W on W(110)"}, {"series": "A metal's adatom takes a ligand from the terrace and desorbs (the metal and its face: W on W(110); the atoms of that element that it already has: 0; its other ligands, which are O atoms: 2; the atoms of that element on the cell's terrace: 1)", "what_changes": "the element that it takes", "here": "F"}, {"series": "A metal's adatom takes a ligand from the terrace and desorbs (the metal and its face: W on W(110); the element that it takes: F; its other ligands, which are O atoms: 2; the atoms of that element on the cell's terrace: 1)", "what_changes": "the atoms of that element that it already has", "here": 0}, {"series": "A metal's adatom takes a ligand from the terrace and desorbs (the metal and its face: W on W(110); the element that it takes: F; the atoms of that element that it already has: 0; the atoms of that element on the cell's terrace: 1)", "what_changes": "its other ligands, which are O atoms", "here": 2}, {"series": "A metal's adatom takes a ligand from the terrace and desorbs (the metal and its face: W on W(110); the element that it takes: F; the atoms of that element that it already has: 0; its other ligands, which are O atoms: 2)", "what_changes": "the atoms of that element on the cell's terrace", "here": 1}], "method": {"slab": "The slab was cut from the bulk crystal, with 4 atomic layers. The lowest 2 are held at the bulk's places. For this record DFT relaxed all but the 32 held atoms of the slab's 68 (W₆₅O₂F), in a periodic cell of 10.95 by 10.95 Å at 109° (1.13 nm²) that is 22.5 Å high.", "dft": "Plane-wave PAW DFT, with a cutoff of 570 eV (around which the plane waves fade out), a 3×3 mesh of k-points centred on Γ, Gaussian smearing of 0.2 eV and a dipole correction. Each gas is one molecule in a box, at the same cutoff. Structures were converged on r²SCAN+rVV10's own forces, to 0.03 eV/Å unless a doubt says otherwise, by our optimiser, in which a learned potential only chooses the next point. Each energy is then a single point with a search for lower electronic states, magnetic ones included. The values in rev-vdW-DF2 and RPBE are such single points on r²SCAN+rVV10's structures, and not those methods' own minima or saddles. RPBE has no dispersion term, so can put a state that dispersion binds, as it does a large adsorbed molecule, far too high.", "search": "Paths were searched with the potential PET-MAD (PET-MAD-S 1.6, learned from r²SCAN without spin), with D3(BJ) added. From 2 choices of reacting atoms it relaxed 98 poses with the bonds half made, tried to climb from 14 of them to saddles, and drove the bonds from 10 other starts, and found 15 paths, repeats included. The choices were of these sorts: with F pulled along the terrace; with F pulled off the terrace. 5 of the lowest paths were then tried in DFT. The record gives the lowest, preferring those without side reactions. Each saddle has a negative curvature in DFT, and was followed down on both sides. A lower path, or another reaction altogether, may exist. Beside those counts, a second search from 30 new starts, with another learned potential, offered DFT two further paths. The path that is given came from it. The path leaves out a move of over 1 Å on the terrace. So a learned potential tried 258 hops, turns and uptakes, in search of a whole route, with any minima that the terrace's symmetry or an exchange of like atoms relates taken as one. DFT sized 1 route, by a few steps of relaxation at new minima, and across the proposed modes of new saddles.", "zero_point_terms": "They are harmonic, from the vibrations of 8 atoms at and around the reacting bonds, with all the others held.", "warnings": "The optimiser's points go through the program's interface for dynamics, which can warn of a trajectory's energy whenever the search jumps to an unrelated structure. A real change of electronic state at a given structure shows against its single point, and is then listed as a doubt."}, "known_errors": ["This sort of step hasn't been checked against measurements. In a related check of 14 measured bonds of H, O, Cl and I atoms to metals, r²SCAN+rVV10 overbound by a mean 12% (28% in the four with a halogen), where RPBE erred by 5%.", "In 25 such steps whose site and path were searched again, from other seeds and harder, the barrier moved by a mean 0.09 eV (16%). It fell by 0.1 to 0.2 eV in four, and rose by 0.1 to 0.5 eV in six. ", "Energies are electronic ones, extrapolated to no smearing, with no zero-point, thermal or entropy terms and no spin–orbit coupling. They hold for this slab and coverage, and the slab's size wasn't varied for this case.", "The adatom stands for one that a step edge, an ion or earlier etching has supplied, and the cost of making it isn't included. Real metals often etch through a thicker reacted layer, or as dimers and trimers, which weren't calculated."], "doubts": ["The leaving molecule has an open shell, for which semilocal DFT without spin–orbit coupling is less sure. That bears only on the energies to the gas."], "reacting_bonds": {"mechanism_searched": "The adatom binds one more F, which may also stay bound to the terrace. The path ends at the adsorbed WO₂F, if that has a minimum, and the desorption is then given only as an energy.", "bonds_to_form": ["W65–F68"], "bonds_free_to_break_or_stay": ["W55–F68", "W51–F68"]}, "outcome": "One saddle was found on the path. The step's largest rise is from the path's end to the products apart. The barrier counts from before a move of 1.7 Å to the path's start, whose own saddle wasn't located. At the path's end the new ligand is clear of the terrace.", "values": [{"quantity": "barrier", "definition": "The energy of the saddle less that of the surface before the step. The path itself starts 0.58 eV above the latter, and no saddle between those two was converged.", "eV": {"r²SCAN+rVV10": 0.91, "rev-vdW-DF2": 0.85, "RPBE": 0.96}, "agreement": "The slab's 2 methods with dispersion span 0.06 eV, or 7% of r²SCAN+rVV10's value.", "zero_point_term_to_add_eV": {"r²SCAN+rVV10": -0.01}}, {"quantity": "reverse barrier", "definition": "The energy of the saddle less that of the path's end.", "eV": {"r²SCAN+rVV10": 1.06, "rev-vdW-DF2": 1.01, "RPBE": 1.16}, "agreement": "The slab's 2 methods with dispersion span 0.05 eV, or 5% of r²SCAN+rVV10's value.", "zero_point_term_to_add_eV": {"r²SCAN+rVV10": -0.01}}, {"quantity": "largest rise", "definition": "Each method's own largest rise from one state to a later one, between the reactants and the products, among the states that it calculated. In r²SCAN+rVV10 it's from the path's end to the products apart.", "eV": {"r²SCAN+rVV10": 5.64, "rev-vdW-DF2": 5.18, "RPBE": 3.85}, "agreement": "The slab's 2 methods with dispersion span 0.46 eV, or 8% of r²SCAN+rVV10's value.", "zero_point_term_to_add_eV": {"r²SCAN+rVV10": -0.03}}, {"quantity": "reaction energy", "definition": "The energy of the products apart less that of the surface before the step. It's negative where the step releases energy. The surface after was relaxed from this path's end, and may not be in its lowest form.", "eV": {"r²SCAN+rVV10": 5.48, "rev-vdW-DF2": 5.03, "RPBE": 3.64}, "agreement": "The slab's 2 methods with dispersion agree on the sign, and span 0.45 eV, or 8% of r²SCAN+rVV10's value. RPBE, without dispersion, has the same sign as r²SCAN+rVV10.", "zero_point_term_to_add_eV": {"r²SCAN+rVV10": -0.03}}, {"quantity": "reaction energy before anything leaves", "definition": "The energy of the path's end less that of the surface before the step. The path's end may not be the adsorbed product's lowest form.", "eV": {"r²SCAN+rVV10": -0.16, "rev-vdW-DF2": -0.15, "RPBE": -0.2}, "agreement": "The slab's 2 methods with dispersion agree on the sign, and span 0.01 eV, or 6% of r²SCAN+rVV10's value. RPBE, without dispersion, has the same sign as r²SCAN+rVV10.", "zero_point_term_to_add_eV": {"r²SCAN+rVV10": 0.0}}, {"quantity": "desorption energy of what leaves", "definition": "The energy of the products apart less that of the path's end. It includes the surface's relaxation afterwards, and no barrier to it was searched for. The path's end may not be the adsorbed product's lowest form.", "eV": {"r²SCAN+rVV10": 5.64, "rev-vdW-DF2": 5.18, "RPBE": 3.85}, "agreement": "The slab's 2 methods with dispersion agree on the sign, and span 0.46 eV, or 8% of r²SCAN+rVV10's value. RPBE, without dispersion, has the same sign as r²SCAN+rVV10.", "zero_point_term_to_add_eV": {"r²SCAN+rVV10": -0.03}}], "rate_constants": {"about": "log₁₀ of rates in s⁻¹ over one saddle at one site, by harmonic transition-state theory. Each takes its method's energies, and r²SCAN+rVV10's quantum vibrations of the atoms that the zero-point terms cover, with those under 50 cm⁻¹ raised to that. The spread is that of the methods with dispersion. It isn't the whole error, since tunnelling, other paths, anharmonic motion and the other atoms' entropy are left out. None is given where a barrier is too low for the theory, or from a molecule that the method binds by under 3kT. They haven't been checked against measurements, and aren't rates of growth or etching.", "tables": [{"of": "From the surface before the step over the saddle. The products lie above this saddle, so the whole step can be far slower.", "rates": [{"celsius": 25, "log10_per_second": {"r²SCAN+rVV10": -2.6, "rev-vdW-DF2": -1.8, "RPBE": -3.5}, "spread_in_decades": 0.8}, {"celsius": 250, "log10_per_second": {"r²SCAN+rVV10": 3.9, "rev-vdW-DF2": 4.4, "RPBE": 3.4}, "spread_in_decades": 0.5}, {"celsius": 600, "log10_per_second": {"r²SCAN+rVV10": 7.4, "rev-vdW-DF2": 7.7, "RPBE": 7.1}, "spread_in_decades": 0.3}]}, {"of": "Backwards from the path's end over the saddle.", "rates": [{"celsius": 25, "log10_per_second": {"r²SCAN+rVV10": -5.6, "rev-vdW-DF2": -4.6, "RPBE": -7.2}, "spread_in_decades": 1.0}, {"celsius": 250, "log10_per_second": {"r²SCAN+rVV10": 2.1, "rev-vdW-DF2": 2.7, "RPBE": 1.2}, "spread_in_decades": 0.6}, {"celsius": 600, "log10_per_second": {"r²SCAN+rVV10": 6.2, "rev-vdW-DF2": 6.5, "RPBE": 5.7}, "spread_in_decades": 0.3}]}]}, "notes": ["A separate search found no form of the adsorbed product that lies more than 0.05 eV below the path's end in r²SCAN+rVV10."], "states": {"about": "All of these are r²SCAN+rVV10's, unless a key names another method. An atom's number is its place in the cell, and a bonded neighbour is any atom within about 1.3 times the sum of the covalent radii, which at a saddle can be a mere contact. Energies count from the surface before the step, with any arriving gas far away. An imaginary wavenumber is from DFT's curvature along a direction that the optimiser's model gave, so its size is a lower limit. Atoms' moments are Hirshfeld's. Where a molecule has no bound empty level, its LUMO is a state of its box. A d band's centre is taken from 10 eV below the Fermi level to 5 eV above. The dipole is the whole cell's, and is positive where its positive end is on top.", "in_order": [{"state": "the surface before the step", "is": "a minimum", "energy_eV": 0.0, "lengths_Å": {"W65–F68": 4.06, "W55–F68": 2.09, "W51–F68": 2.15}, "bonded_neighbours_Å": {"W51": "F68 2.15, 10 W at 2.68 to 3.20", "W55": "F68 2.09, 10 W at 2.69 to 3.28", "W65": "O66 1.91, O67 1.92, W54 2.54, W49 2.56, W53 2.78, W50 2.78", "F68": "W55 2.09, W51 2.15"}, "bader_charges_e": {"W51": 0.22, "W55": 0.23, "W65": 0.94, "F68": -0.73}, "work_function_eV": 4.92, "d_band_centres_from_the_fermi_level_eV": {"W51": -0.22, "W55": -0.27, "W65": -0.33}, "dipole_e_Å": 0.09}, {"state": "the path's start", "is": "a minimum", "energy_eV": 0.58, "lengths_Å": {"W65–F68": 3.68, "W55–F68": 3.28, "W51–F68": 2.12}, "other_bonds_since_the_reactants": "W49–O66, W50–F68 and W61–O66 formed"}, {"state": "the saddle", "is": "a saddle", "energy_eV": 0.91, "lengths_Å": {"W65–F68": 2.93, "W55–F68": 3.47, "W51–F68": 2.85}, "angles_deg": {"W55–F68–W65": 88, "W51–F68–W65": 128}, "imaginary_wavenumber_per_cm": 158, "bonded_neighbours_Å": {"W51": "10 W at 2.67 to 3.18", "W55": "10 W at 2.64 to 3.17", "W65": "O67 1.82, O66 2.13, W49 2.50, W54 2.57, W53 2.82, W50 2.95", "F68": "W50 2.01"}, "bader_charges_e": {"W51": 0.01, "W55": -0.04, "W65": 0.9, "F68": -0.73}, "work_function_eV": 4.77, "dipole_e_Å": 0.19, "other_bonds_since_the_reactants": "W49–O66, W50–F68 and W61–O66 formed"}, {"state": "the path's end", "is": "a minimum", "energy_eV": -0.16, "lengths_Å": {"W65–F68": 1.88, "W55–F68": 4.81, "W51–F68": 5.13}, "bonded_neighbours_Å": {"W51": "10 W at 2.66 to 3.18", "W55": "10 W at 2.67 to 3.20", "W65": "O67 1.81, O66 2.24, F68 1.88, W49 2.58, W54 2.60, W53 2.86, W50 3.07", "F68": "W65 1.88"}, "bader_charges_e": {"W51": -0.06, "W55": -0.04, "W65": 1.4, "F68": -0.67}, "work_function_eV": 5.25, "dipole_e_Å": -0.11, "other_bonds_since_the_reactants": "W49–O66 and W61–O66 formed"}, {"state": "the surface after the step", "is": "a minimum", "bonded_neighbours_Å": {"W51": "10 W at 2.68 to 3.16", "W55": "10 W at 2.68 to 3.16"}, "bader_charges_e": {"W51": -0.06, "W55": -0.06}, "work_function_eV": 4.99, "dipole_e_Å": 0.06}, {"state": "the leaving gas", "is": "a molecule of WO₂F", "lengths_Å": {"W65–F68": 1.86}, "bonded_neighbours_Å": {"W65": "O66 1.70, O67 1.70, F68 1.86", "F68": "W65 1.86"}, "bader_charges_e": {"W65": 2.41, "F68": -0.65}, "moments_muB": {"molecule": 1.0, "W65": 1.0}, "homo_lumo_gap_eV": {"r²SCAN+rVV10": 2.59}}]}, "structures": {"about": "Positions in Å of the reacting groups and the atoms that hold them, with the vacuum along +z. The minima and saddles are r²SCAN+rVV10's. The slab is periodic in its plane, so two bonded atoms may be printed a cell apart.", "the path's start": "W49 3.67 5.09 12.60; W50 2.70 7.78 12.74; W51 1.80 10.30 12.72; W53 6.45 5.14 12.86; W54 5.44 7.76 12.68; W55 4.58 10.36 12.61; W61 0.94 5.20 12.73; W65 4.57 6.28 14.58; O66 2.55 6.13 14.12; O67 6.10 5.34 14.86; F68 2.16 9.06 14.40", "the saddle": "W49 3.68 5.07 12.59; W50 2.69 7.82 12.79; W51 1.81 10.33 12.66; W53 6.43 5.16 12.88; W54 5.45 7.77 12.66; W55 4.56 10.36 12.62; W61 0.95 5.21 12.72; W65 4.51 6.33 14.58; O66 2.48 6.02 14.04; O67 6.04 5.39 14.87; F68 2.52 8.47 14.69", "the path's end": "W49 3.68 5.07 12.60; W50 2.70 7.76 12.71; W51 1.82 10.29 12.64; W53 6.44 5.14 12.86; W54 5.44 7.75 12.68; W55 4.53 10.33 12.64; W61 0.94 5.20 12.73; W65 4.57 6.33 14.67; O66 2.45 6.12 13.99; O67 6.10 5.36 14.84; F68 3.80 7.15 16.18"}, "run_times": ["search for an adatom's site with the learned potential PET-MAD and D3(BJ), 2 runs (68 atoms): 306 to 317 s each on 16 vCPUs (Intel Xeon).", "r²SCAN+rVV10 relaxation, with the learned potential PET-MAD choosing the steps, 8 runs (64 to 68 atoms): 119 to 1,292 s each on 16 vCPUs (AMD EPYC, Intel Xeon).", "r²SCAN+rVV10 single point, with a search for lower electronic states, 11 runs (64 to 68 atoms): 476 to 1,674 s each on 16 vCPUs (AMD EPYC, Intel Xeon).", "r²SCAN+rVV10 relaxations of a molecule in the DFT code, from several shapes and spins (4 atoms): 413 s on 8 vCPUs (AMD EPYC).", "search for the step's paths with the learned potential PET-MAD and D3(BJ) (68 atoms): 2,085 s on 16 vCPUs (AMD EPYC).", "starts for a second search with the learned potential PET-MAD and D3(BJ) (68 atoms): 303 s on 8 vCPUs (AMD EPYC).", "searches for saddles and their ends with a learned potential, and not DFT, 6 runs (68 atoms): 39 to 161 s each on one shared H100.", "single points on a second search's paths with the learned potential PET-MAD and D3(BJ) (68 atoms): 116 s on 4 vCPUs (AMD EPYC).", "r²SCAN+rVV10 search for saddles and their ends in the DFT code, with the learned potential PET-MAD choosing the steps (68 atoms): 13,038 s on 16 vCPUs (AMD EPYC).", "r²SCAN+rVV10 relaxation of a molecule in the DFT code, with the learned potential PET-MAD choosing the steps, 2 runs (4 atoms): 60 to 75 s each on 8 vCPUs (AMD EPYC, Intel Xeon).", "r²SCAN+rVV10 single point of a molecule in the DFT code, with a search for lower electronic states, 2 runs (4 atoms): 45 to 52 s each on 8 vCPUs (AMD EPYC).", "rev-vdW-DF2 single point of a molecule in the DFT code, with a search for lower electronic states (4 atoms): 23 s on 8 vCPUs (AMD EPYC).", "RPBE single point of a molecule in the DFT code, with a search for lower electronic states (4 atoms): 14 s on 8 vCPUs (AMD EPYC).", "rev-vdW-DF2 single point, with a search for lower electronic states, 2 runs (68 atoms): 327 to 510 s each on 16 vCPUs (AMD EPYC).", "RPBE single point, with a search for lower electronic states, 2 runs (68 atoms): 240 to 247 s each on 16 vCPUs (AMD EPYC).", "rev-vdW-DF2 single points on 3 structures in the DFT code, with a search for lower electronic states (68 atoms): 964 s on 16 vCPUs (AMD EPYC).", "RPBE single points on 3 structures in the DFT code, with a search for lower electronic states (68 atoms): 808 s on 16 vCPUs (AMD EPYC).", "r²SCAN+rVV10 force constants by finite differences in the DFT code, 4 runs (64 to 68 atoms): 631 to 2,139 s each on 16 vCPUs (AMD EPYC, Intel Xeon).", "r²SCAN+rVV10 force constants by finite differences in the DFT code (4 atoms): 169 s on 8 vCPUs (AMD EPYC).", "relaxations with a learned potential, and not DFT (68 atoms): 1 s on one shared H100.", "r²SCAN+rVV10 rough relaxation of a proposed saddle across its mode in the DFT code, with the learned potential PET-MAD choosing the steps, 2 runs (68 atoms): 187 to 222 s each on 16 vCPUs (AMD EPYC 9755).", "r²SCAN+rVV10 rough relaxation of a proposed minimum in the DFT code, with the learned potential PET-MAD choosing the steps (68 atoms): 172 s on 16 vCPUs (AMD EPYC 9755)."]}